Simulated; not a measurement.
{"material": "H-WSTe (S–W–Te from the bottom) on WSe₂, parallel", "series": ["One layer on WSe₂, parallel, on a common lattice: the upper layer changes", "H-WSTe (S–W–Te from the bottom) on one layer, parallel, on a common lattice: the lower layer changes"], "method": "Plane-wave PAW DFT in VASP, with static nuclei and a dipole correction, for a free-standing stack. It's relaxed in r²SCAN+rVV10 at 380 eV and 12×12 k-points, and again in each of rev-vdW-DF2, optB86b-vdW and LDA, on that method's own lattice. The layers are strained to one lattice, at which their tensions cancel, so there is no moiré. HSE06-D3(BJ) gives single points on the r²SCAN+rVV10 structures, at 350 eV and 9×9 k-points. The RPA is a single point on PBEsol's orbitals at the r²SCAN+rVV10 structures, at 350 eV and 6×6 k-points in a cell 21 Å high, extrapolated from a response of up to 150 eV, without its long-wave term. Levels are generalised Kohn–Sham ones, on the mesh and the lines of symmetry, or for HSE06 on its mesh and at the main method's edges and valleys. Spin–orbit coupling is left out unless it's named, and starts with spin were tried in r²SCAN+rVV10. Each layer's type of structure is assumed, and it may never have been made in that form. The whole upper layer is shifted along the cell's long diagonal, and at each shift only its mean place in the plane is held. Each stacking keeps its symmetry, which in the hollows is threefold. Barriers and stresses are read from a Fourier series through those energies and slopes. Real bilayers switch by moving their walls, so the barrier gives no coercive field. The FFT grids are set by hand, so that compared runs share them, and VASP warns wherever one is under its accurate size.", "definitions": "In the eclipsed stacking the facing anions lie over each other, and the hollow ones are a third and two thirds of the cell's long diagonal from it. A stacking's letters are its planes' sites from the bottom, with capitals for the anions and a space between layers. Two layers are parallel if the sites run the same way from the first plane of each to its second. The binding energy is against the layers alone on the same lattice, per area of one interface, and a spacing is between the facing planes of atoms. The potential's step is the electrostatic potential in the vacuum above less that below, and so is positive where the dipole points up. An electron's vacuum level is that much higher below than above. The polarisation is the dipole per area, which is ε₀ times the step. The moved electrons are those that cross the middle of a gap as the layers are put together.", "known_errors": ["Against measurements, r²SCAN+rVV10's mean absolute error, as a share of their mean, is 16% for the steps of BN's and four dichalcogenides' parallel stacks of 2 to 6 layers (chiefly Wang et al., arXiv:2108.07659, and Cao et al., arXiv:2407.20303; 14 values, mostly too low; 18% in changes between like cases, with 13 of 16 the right way; mark met); 2.8% for a BN bilayer's steps up to 1.7 GPa (arXiv:2609.30491; 5 values, mostly too high; 13% in changes between like cases, with 10 of 10 the right way; mark met); 6% for the splittings at K between the layers of WSe₂ (2 values; 36% in changes between like cases, with 1 of 1 the right way; mark met); 7% for bilayers' shear modes (10 values, mostly too low; 29% in changes between like cases, with 4 of 4 the right way; mark met); 6% for their breathing modes (7 values, mostly too low; 48% in changes between like cases, with 5 of 5 the right way; mark met); 51% for a shear wall's width in WS₂ (Weston et al., arXiv:1911.12664, who don't define it; 1 value, too high; mark missed); 0.3% for hexagonal layers' lattice constants, against their bulk crystals' (11 values, mostly too high; 2.2% in changes between like cases, with 53 of 53 the right way; mark met); 1.6% for the distances between layers' middles, against their bulk crystals' (13 values, mostly too high; 3.4% in changes between like cases, with 67 of 67 the right way; mark met). The marks are our own, and were set beforehand.", "Barriers and binding energies weren't checked against measurements. In an early sample of these bilayers, the bridge's energy differs from the RPA's by 6% (40 cases, and 30% at worst) in r²SCAN+rVV10, and by 77% (40 cases, mostly above, and 124% at worst) in HSE06-D3(BJ). Neither the RPA nor HSE06-D3(BJ) has its own spacings, on which that energy depends steeply.", "The LDA has no long-range dispersion. Its binding energies in an early sample of bilayers differ from r²SCAN+rVV10's by 34% (144 cases, mostly below, and 50% at worst).", "In an early sample, Quantum ESPRESSO differs from VASP by 7% (47 cases, mostly below, and at worst −9.9 against +1.9 mV) in the step, and 11% (56 cases, mostly below, and 18% at worst) in the bridge's energy. Each such percentage is the sum of the differences' sizes over the sum of the values'. A later case can differ by more than the sample's worst.", "A Janus layer's own step differs between the codes through Quantum ESPRESSO's potentials, which were made for PBE. In one MoSSe layer its step is 11% under VASP's with PseudoDojo's and 5% over with SG15's, while harder potentials move VASP's by under 2%.", "Band edges and gaps weren't checked against measurements. These methods' gaps, HSE06's included, are usually under a free layer's quasiparticle gap."], "layers_from_the_bottom": [{"layer": "WSe₂", "structure": "trigonal prismatic (H)", "r²SCAN+rVV10": {"own_lattice_constant_A": 3.303, "strain_percent": 0.68, "size_of_its_own_step_V": 0.0}}, {"layer": "H-WSTe (S–W–Te from the bottom)", "structure": "trigonal prismatic (H)", "r²SCAN+rVV10": {"own_lattice_constant_A": 3.35, "strain_percent": -0.72, "size_of_its_own_step_V": 1.475}}], "symmetry": "The two hollow stackings aren't related by symmetry, so they can differ in energy, and their dipoles needn't be opposite.", "lattice_constant_A": {"r²SCAN+rVV10": 3.326, "rev-vdW-DF2": 3.322, "optB86b-vdW": 3.32, "LDA": 3.276}, "binding_energy_in_the_lower_hollow_meV_per_A2": {"r²SCAN+rVV10": 22.1, "LDA": 13.83}, "stackings": {"first hollow": {"sites": "AbA BcB", "spacing_A": {"r²SCAN+rVV10": 3.13, "rev-vdW-DF2": 3.032, "optB86b-vdW": 3.049, "LDA": 2.909}, "potential's_step_mV": {"r²SCAN+rVV10": 1341.9, "rev-vdW-DF2": 1265.8, "optB86b-vdW": 1273.4, "LDA": 1208.9, "HSE06-D3(BJ)": 1410.9}, "upward_force_left_on_the_upper_layer_eV_per_A_per_cell": {"HSE06-D3(BJ)": -0.159}, "electrons_moved_up_1e12_per_cm2": {"r²SCAN+rVV10": [4.26]}, "shear_mode_of_rigid_layers_per_cm": {"r²SCAN+rVV10": 15.2, "rev-vdW-DF2": 16.5, "optB86b-vdW": 16.1, "LDA": 18.4}, "breathing_mode_of_rigid_layers_per_cm": {"r²SCAN+rVV10": 25.5, "rev-vdW-DF2": 26.6, "optB86b-vdW": 26.0, "LDA": 27.4}, "gap_eV": {"r²SCAN+rVV10": 0.749, "rev-vdW-DF2": 0.589, "rev-vdW-DF2 with spin–orbit coupling": 0.482, "optB86b-vdW": 0.609, "LDA": 0.505, "HSE06": 1.079}, "valence_and_conduction_edges_against_the_vacuum_above_eV": {"r²SCAN+rVV10": [-3.796, -3.048], "rev-vdW-DF2": [-3.854, -3.264], "rev-vdW-DF2 with spin–orbit coupling": [-3.819, -3.337], "optB86b-vdW": [-3.82, -3.211], "LDA": [-3.805, -3.301], "HSE06": [-3.928, -2.849]}, "their_places": {"r²SCAN+rVV10": ["Γ, with 57% and 43% on the layers from the bottom", "0.56 of the way from Γ to K, with 3% and 97% on the layers from the bottom"], "rev-vdW-DF2 with spin–orbit coupling": ["Γ, with 56% and 44% on the layers from the bottom", "0.56 of the way from Γ to K, with 5% and 95% on the layers from the bottom"], "HSE06": ["Γ, with 59% and 41% on the layers from the bottom", "0.56 of the way from Γ to K, with 3% and 97% on the layers from the bottom"]}}, "second hollow": {"sites": "AbA CaC", "energy_over_the_first_hollow_meV_per_cell": {"r²SCAN+rVV10": 6.03, "optB86b-vdW": 7.71, "LDA": 10.73, "HSE06-D3(BJ)": 11.86, "RPA@PBEsol": 7.99}, "spacing_A": {"r²SCAN+rVV10": 3.175, "rev-vdW-DF2": 3.086, "optB86b-vdW": 3.103, "LDA": 2.977}, "potential's_step_mV": {"r²SCAN+rVV10": 1470.0, "rev-vdW-DF2": 1411.5, "optB86b-vdW": 1411.8, "LDA": 1395.1, "HSE06-D3(BJ)": 1530.0}, "upward_force_left_on_the_upper_layer_eV_per_A_per_cell": {"HSE06-D3(BJ)": -0.156}, "electrons_moved_up_1e12_per_cm2": {"r²SCAN+rVV10": [0.22]}, "shear_mode_of_rigid_layers_per_cm": {"r²SCAN+rVV10": 13.6, "rev-vdW-DF2": 14.4, "optB86b-vdW": 14.1, "LDA": 15.6}, "breathing_mode_of_rigid_layers_per_cm": {"r²SCAN+rVV10": 25.2, "rev-vdW-DF2": 26.2, "optB86b-vdW": 25.6, "LDA": 26.6}, "gap_eV": {"r²SCAN+rVV10": 0.694, "rev-vdW-DF2": 0.536, "optB86b-vdW": 0.558, "LDA": 0.459, "HSE06": 1.03}, "valence_and_conduction_edges_against_the_vacuum_above_eV": {"r²SCAN+rVV10": [-3.745, -3.051], "rev-vdW-DF2": [-3.803, -3.268], "optB86b-vdW": [-3.772, -3.214], "LDA": [-3.762, -3.303], "HSE06": [-3.881, -2.852]}, "their_places": {"r²SCAN+rVV10": ["Γ, with 64% and 36% on the layers from the bottom", "0.56 of the way from Γ to K, with 3% and 97% on the layers from the bottom"], "rev-vdW-DF2 with spin–orbit coupling": ["K, with 99% and 1% on the layers from the bottom", "0.56 of the way from Γ to K, with 4% and 96% on the layers from the bottom"], "HSE06": ["Γ, with 65% and 35% on the layers from the bottom", "0.56 of the way from Γ to K, with 2% and 98% on the layers from the bottom"]}}, "bridge": {"sites": "midway between the hollows", "energy_over_the_first_hollow_meV_per_cell": {"r²SCAN+rVV10": 18.98, "LDA": 25.65, "HSE06-D3(BJ)": 34.98, "RPA@PBEsol": 17.39}, "spacing_A": {"r²SCAN+rVV10": 3.255, "LDA": 3.084}, "potential's_step_mV": {"r²SCAN+rVV10": 1407.6, "LDA": 1305.4, "HSE06-D3(BJ)": 1473.1}, "upward_force_left_on_the_upper_layer_eV_per_A_per_cell": {"HSE06-D3(BJ)": -0.145}}, "eclipsed": {"sites": "AbA AbA", "energy_over_the_first_hollow_meV_per_cell": {"r²SCAN+rVV10": 78.71, "optB86b-vdW": 80.96, "LDA": 80.96, "HSE06-D3(BJ)": 150.84}, "spacing_A": {"r²SCAN+rVV10": 3.78, "rev-vdW-DF2": 3.694, "optB86b-vdW": 3.701, "LDA": 3.706}, "potential's_step_mV": {"r²SCAN+rVV10": 1418.7, "rev-vdW-DF2": 1352.0, "optB86b-vdW": 1358.5, "LDA": 1324.5, "HSE06-D3(BJ)": 1484.9}, "upward_force_left_on_the_upper_layer_eV_per_A_per_cell": {"HSE06-D3(BJ)": -0.12}}}, "sliding_between_the_hollows": {"change_in_the_step_from_the_first_to_the_second_mV": {"r²SCAN+rVV10": 128.0, "rev-vdW-DF2": 145.7, "optB86b-vdW": 138.4, "LDA": 186.2, "HSE06-D3(BJ)": 119.1}, "half_the_change_in_polarisation_pC_per_m": {"r²SCAN+rVV10": 0.567, "rev-vdW-DF2": 0.645, "optB86b-vdW": 0.613, "LDA": 0.824, "HSE06-D3(BJ)": 0.527}, "methods_agree_on_that_change's_sign": "yes", "methods_agree_on_the_lower_hollow": "yes", "barrier_from_the_lower_hollow_meV_per_cell": {"r²SCAN+rVV10": 19.07, "LDA": 25.85}, "barrier_from_the_lower_hollow_meV_per_A2": {"r²SCAN+rVV10": 1.991, "LDA": 2.782}, "barrier_from_the_higher_hollow_meV_per_cell": {"r²SCAN+rVV10": 13.03, "LDA": 15.11}, "largest_shear_stress_out_of_the_lower_hollow_MPa": {"r²SCAN+rVV10": 501.0, "optB86b-vdW": 554.0, "LDA": 717.0}}, "r²SCAN+rVV10_along_the_long_diagonal": {"shift_from_the_eclipsed_stacking_A": [0.0, 0.96, 1.92, 2.4, 2.88, 3.36, 3.84, 4.8], "energy_meV_per_cell": [78.71, 50.63, 0.0, 10.26, 18.98, 13.92, 6.03, 51.33], "spacing_A": [3.78, 3.513, 3.13, 3.202, 3.255, 3.222, 3.175, 3.519], "potential's_step_mV": [1418.7, 1400.4, 1341.9, 1366.4, 1407.6, 1448.6, 1470.0, 1421.7]}, "second_code": {"method": "rev-vdW-DF2 in Quantum ESPRESSO, with PseudoDojo's norm-conserving potentials at 90 Ry, on VASP's structures", "bridge's_energy_over_the_first_hollow_meV_per_cell": {"Quantum ESPRESSO": 19.67}, "first_hollow's_step_mV": {"VASP": 1265.8, "Quantum ESPRESSO": 1237.3}}, "r²SCAN+rVV10_structure_in_the_first_hollow": {"cell_A": [[2.8802, -1.6629, 0.0], [2.8802, 1.6629, 0.0], [0.0, 0.0, 24.0]], "fractional_positions": {"Se": "0.0000 0.0000 0.2950; 0.0000 0.0000 0.4333", "W": "0.3333 0.3333 0.3641; 0.6667 0.6667 0.6256", "S": "0.3333 0.3333 0.5637", "Te": "0.3333 0.3333 0.7050"}}, "run_times": ["rev-vdW-DF2 single point in Quantum ESPRESSO, 3 runs (6 atoms): 350 to 415 s each on 16 vCPUs (AMD EPYC, Intel Xeon)."]}